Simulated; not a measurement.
{"formula": "CeSi", "space_group": "Pnma", "property": "Bader charges", "method": {"name": "r²SCAN, with Bader's analysis of the density", "program": "our DFT code", "known_error": "In our tests on over 100 crystals, our DFT code's and VASP's mean charges of an element differed by 0.01 e in the median, and by about 0.3 e at most, in perchlorates, where our DFT code's match a calculation with all the electrons."}, "notes": ["A Bader charge is not an oxidation state: in a salt it's usually smaller, and in an alloy it also counts how the atoms share the space.", "Our own script averages the atoms' charges, and gives any maximum of the density on a bond between two like atoms of a non-metal or metalloid to those atoms.", "Electrons between the atoms, as in an electride, count as an atom's unless the density has a maximum there.", "The remaining notes are on the crystal's structure and ground state.", "A real form can lie above another if it is made at high pressure or temperature. DFT can also misrank two forms, as r²SCAN puts rutile above anatase, and hcp Co above bcc.", "r²SCAN leaves the 4f electron of trivalent Ce at the Fermi level, which can make an insulator a metal. A partly filled 4f shell has several states in r²SCAN, and a calculation can end in one that is up to 0.1 eV per atom above the lowest.", "r²SCAN can give a metal moments that are too large, or that the real one lacks, and can choose the wrong order."], "caution": "The crystal's structure or ground state is in some doubt; see the notes after the results.", "structure": {"cell": {"a": 8.281, "b": 3.962, "c": 5.962}, "sites": [["Ce", "4c", 0.1795, 0.25, 0.1147], ["Si", "4c", 0.0334, 0.25, 0.6149]], "relaxed_in": "r²SCAN", "starting_structure": "a measured one from the Crystallography Open Database"}, "values": {"mean_charges_e": {"Ce": 1.19, "Si": -1.19}, "mean_basin_volumes_Å3": {"Ce": 24.0, "Si": 24.9}}, "ground_state": {"method": "r²SCAN", "program": "our DFT code", "energy_above_hull_meV_per_atom": 11, "magnetic_order": "ferromagnetic", "kind_of_order_is_decided_in_this_method": false}, "notes_on_the_results": {"notes": ["The remaining notes are on the crystal's structure and ground state.", "The crystal lies 11 meV per atom above another structure of this formula, one built by analogy with a form of LaSi, in space group Cmcm.", "The magnetic order is undecided, since the lowest states are too close to rank with confidence."]}, "run_times": {"this_property": ["Our DFT code, r²SCAN single point with Bader charges (8 atoms, 432 k-points, spin-polarised): 2.4 min on 16 vCPUs (AMD EPYC)."]}}